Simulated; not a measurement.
{"formula": "Ta5GaAlSn", "space_group": "Fmmm", "property": "electric field gradients and quadrupole couplings", "method": {"name": "r²SCAN", "program": "dft", "known_error": "In our tests on 74 crystals, 83 quadrupole couplings of various elements lay typically 10% from the measured ones, and within 25% four times in five, though small ones can be far off."}, "notes": ["The gradients are for atoms at rest. Vzz is the tensor's principal value of largest size. A coupling is the size of eQVzz/h, for the isotope's tabulated quadrupole moment Q (Stone, IAEA, INDC(NDS)-0833, 2021). A site's number counts its element's sites in the structure's order.", "Spin–orbit coupling is left out, which can move the gradients at and beside Ta and Sn. In our tests it moved some heavy elements' by next to nothing, and Bi's in Bi₂Se₃ by over half.", "The remaining notes are on the crystal's structure and ground state.", "r²SCAN puts grey tin, the reference for Sn, about 0.1 eV per atom too far below white tin, the metal (against the real difference in Mehl et al., arXiv:2010.07168). So a metal's formation energy can be about 0.1 eV too high for each Sn atom, as our fit to measured intermetallics also finds, with a wide scatter. That changes its energy above the hull only where elemental Sn is a competing phase."], "caution": "Some of these results are doubtful; see the notes after them.", "values": {"sites": {"Ta1": {"Vzz_1e21_V_per_m2": -4.7, "asymmetry": 0.95, "isotope": "181Ta", "quadrupole_coupling_size_MHz": 360, "highest_NQR_line_MHz": 69.7}, "Ta2": {"Vzz_1e21_V_per_m2": 8.68, "asymmetry": 0.48, "isotope": "181Ta", "quadrupole_coupling_size_MHz": 665, "highest_NQR_line_MHz": 139}, "Ta3": {"Vzz_1e21_V_per_m2": -8.06, "asymmetry": 0.76, "isotope": "181Ta", "quadrupole_coupling_size_MHz": 618, "highest_NQR_line_MHz": 124}, "Ga": {"Vzz_1e21_V_per_m2": 7.26, "asymmetry": 0.12, "isotope": "69Ga", "quadrupole_coupling_size_MHz": 30.0, "highest_NQR_line_MHz": 15.0}, "Al": {"Vzz_1e21_V_per_m2": 0.52, "asymmetry": 0.8, "Vzz_axis": "along a (towards a neighbouring Al)", "isotope": "27Al", "quadrupole_coupling_size_MHz": 1.83, "highest_NQR_line_MHz": 0.499}, "Sn": {"Vzz_1e21_V_per_m2": 9.8, "asymmetry": 0.44}}}, "structure": {"cell": {"a": 5.167, "b": 14.589, "c": 14.82}, "sites": [["Ta", "8g", 0.2456, 0, 0], ["Ta", "16m", 0, 0.1052, 0.1704], ["Ta", "16m", 0, 0.1823, 0.3997], ["Ga", "8h", 0, 0.1643, 0], ["Al", "8f", 0.25, 0.25, 0.25], ["Sn", "8i", 0, 0, 0.3308]], "relaxed_in": "r²SCAN", "starting_structure": "a calculated one, made by putting other elements into a structure from the Materials Project or the Crystallography Open Database and relaxing it with the learned potential PET-OMat"}, "ground_state": {"method": "r²SCAN", "program": "dft", "energy_above_hull_meV_per_atom": 23, "magnetic_order": "none"}, "notes_on_the_results": {"notes": ["By Löwdin's projections, Al's p orbital along the axis of Vzz holds 0.77 electrons, and the two across it 0.89 each on average. These counts move charge from anions to cations, so they compare only between sites with like neighbours, and to about 0.03 electron. In our tests an imbalance of under 0.2 electron followed the gradient poorly.", "At Ta1, Ta2, Ta3, Ga and Sn, a coarser mesh of k-points may change the gradient by up to a quarter, or by 0.04 × 10²¹ V/m² where it is small.", "Where the asymmetry is near 1, Vzz's sign and axis say little."]}, "run_times": {"this_property": ["r²SCAN single point with electric field gradients, 2 runs (16 atoms): 12 s (320 k-points) and 19 s (648 k-points) on 16 vCPUs (AMD EPYC).", "r²SCAN single point (16 atoms, 320 k-points): 19 s on 16 vCPUs (AMD EPYC).", "Together these used 13 vCPU-minutes."]}}